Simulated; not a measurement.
{"formula": "Sr2PdPt", "space_group": "Fm-3m", "property": "orbital make-up of the electronic states", "method": {"name": "r²SCAN, with Löwdin's projections of the states", "program": "our DFT code", "known_error": "In our tests on 61 crystals, our DFT code and VASP agreed within 0.05 eV on a centre and 1 point on a share nine times in ten, but another choice of orbitals often changes a share by 10 to 60% of itself, and typically moves a centre by 0.1 eV, or by 0.3 for an early metal's d and 0.7 for a metal's p."}, "notes": ["Our DFT code projects the states on free atoms' orbitals, made orthogonal by Löwdin's method, and our own script averages over energy, so counts and shares are approximate.", "A shell's centre is the mean energy of the middle 80% of its filled states, over all its element's atoms, and its marks are the means around their 10% and 90% points. Its count includes its share of the bonds, so a formally empty shell has one too.", "Energies are from the Fermi level, and states are counted down to −12 eV. A shell may have gaps between its marks, so its centre is a mean and needn't be a level. Weight in a distant band can pull a mark far out, and the centre too.", "Densities of states are of both spins, and are converged to about 5%, except beside narrow peaks and in dips. Those at the Fermi level are averaged over about 0.1 eV, so beside a steep edge they take in its tail.", "The rest of the states lies in shells that aren't named, such as most elements' outer s, or in no orbital, as between the atoms. Most metals' empty p shells aren't projected on, so their neighbours' counts and shares take in part of that weight.", "The empty d shell of Sr is projected on for the shares, and not for the counts.", "The d shell of Sr is wide enough to take in part of the neighbours' states, so its weight at the Fermi level can be too high.", "These states are calculated without spin–orbit coupling, which would split Pt 5d."], "values": {"filled_shells": {"Pd 4d": {"electrons_per_atom": 9.7, "centre_eV": -2.21, "lower_mark_eV": -2.9, "upper_mark_eV": -1.6}, "Pt 5d": {"electrons_per_atom": 9.5, "centre_eV": -2.34, "lower_mark_eV": -2.9, "upper_mark_eV": -1.6}}, "states_at_the_fermi_level_per_eV_per_atom": 0.11, "mean_states_per_eV_per_atom_in_ranges_from_the_fermi_level": {"−1.5 to 0 eV": 0.48, "−0.3 to 0 eV": 0.12, "0 to 0.3 eV": 0.15, "0 to 1.5 eV": 0.37}, "shares_at_the_fermi_level_percent": {"Sr 4d": 43, "Pt 5d": 19, "Pd 4d": 4, "the rest": 34}, "states_at_the_fermi_level_per_eV_per_atom_of_its_element": {"Sr 4d": 0.097, "Pd 4d": 0.018, "Pt 5d": 0.087}}, "structure": {"cell": {"a": 7.348}, "sites": [["Sr", "8c", 0.25, 0.25, 0.25], ["Pd", "4a", 0, 0, 0], ["Pt", "4b", 0.5, 0.5, 0.5]], "relaxed_in": "r²SCAN", "starting_structure": "a calculated one from the Alexandria database"}, "ground_state": {"method": "r²SCAN", "program": "our DFT code", "energy_above_hull_meV_per_atom": 72, "magnetic_order": "none"}, "notes_on_the_results": {"notes": ["Within 1.5 eV of the Fermi level the density of states, per eV and atom and averaged over about 0.1 eV, is highest (0.90) at the lower end of that range. Within 1.5 eV of the Fermi level it is lowest (0.080) at −0.05 eV.", "The remaining notes are on the crystal's structure and ground state.", "Another structure of this formula, one from Alexandria in space group P2_1/m, lies 65 meV per atom below the crystal."]}, "run_times": {"this_property": ["Our DFT code, r²SCAN single point with density of states, 2 runs (4 atoms, 9×9×9 k-mesh, 16×16×16 k-mesh for the density of states): 16 to 25 s each on 4 vCPUs (Intel Xeon).", "Of these, the runs added for the analysis of the shells (methods run: r²SCAN) used 1.7 vCPU-minutes.", "Of these, the runs added for the analysis of the Fermi level (methods run: r²SCAN) used 64 vCPU-seconds.", "A calculation may also rest on runs that weren't added for it."]}}